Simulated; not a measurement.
{"formula": "SrZn2(AsO4)2", "space_group": "P2_1/c", "property": "point defect", "of": {"defect": "Mn on Zn's site", "site": ["Zn", "4e", 0.4276, 0.0735, 0.7217]}, "method": {"name": "r²SCAN supercell at one k-point, searched from several starting structures in PBEsol, corrected for its size, and set against HSE06's band edges", "program": "VASP 6.6.1, with our DFT code for the band edges and the permittivity, and pydefect 0.10.1 for the correction", "known_error": "Twenty-nine levels of Ti to Cu, nearly all in tetrahedral semiconductors, were 0.2 eV from measured ones on average, but both in gaps of over 3.5 eV were 0.8 too high; formation energies were 0.5 eV off for Schottky and Frenkel pairs, nearly all in halides, and a like calculation of neutral oxygen vacancies was 0.8 eV off."}, "notes": ["The remaining notes are on the crystal's structure and ground state.", "The gap in r²SCAN is typically 20 to 30% too narrow, by our tests."], "caution": "Some of these results are doubtful; see the notes after them.", "values": {"host_band_gap_eV": 5.08, "stable_charges": [2, 1, -1], "further_charges_may_be_stable": true, "transition_levels": [{"charges": "+2/+1", "above_valence_band_eV": 1.06, "below_conduction_band_eV": 4.01}, {"charges": "+1/-1", "above_valence_band_eV": 3.41, "below_conduction_band_eV": 1.66}], "formation_energy_with_fermi_level_at_valence_band_top_eV": {"+3": -2.6, "+2": -3.15, "+1": -2.09, "0": 2.18, "-1": 4.73}, "formation_energy_with_fermi_level_in_mid_gap_eV": 0.45, "growth_for_these_energies": {"favours_the_defect": "most", "chemical_potentials_from_elements_at_0_K_eV": {"Mn": -2.59, "Zn": -1.74}, "in_equilibrium_with": ["solid Sr₃(AsO₄)₂ from the Materials Project", "solid As₂O₃ from the Materials Project", "solid ZnMn₂O₄ from the Materials Project", "solid SrMn₃(AsO₄)₃ (structure by analogy)"]}, "unpaired_electrons": {"+2": 3, "+1": 4, "-1": 4}, "capture_of_a_carrier": {"charge_before": 2, "captures": "electron", "zero_phonon_line_eV": 4.01, "relaxation_energy_eV": 1.27, "mean_phonon_energy_meV": 81, "huang_rhys_factor": 15.7, "classical_barrier_to_nonradiative_capture_eV": 1.47, "emission_peak_if_radiative_eV": 2.74, "emission_width_at_300_K_eV": 0.79}}, "structure": {"cell": {"a": 8.597, "b": 9.753, "c": 9.278, "beta": 92.06}, "sites": [["Sr", "4e", 0.2487, 0.0834, 0.1149], ["Zn", "4e", 0.0769, 0.6851, 0.0485], ["Zn", "4e", 0.4276, 0.0735, 0.7217], ["As", "4e", 0.0595, 0.0827, 0.7512], ["As", "4e", 0.4503, 0.7033, 0.062], ["O", "4e", 0.0195, 0.0647, 0.312], ["O", "4e", 0.0607, 0.6255, 0.6151], ["O", "4e", 0.0693, 0.2002, 0.6189], ["O", "4e", 0.2382, 0.0664, 0.8324], ["O", "4e", 0.2832, 0.6322, 0.0002], ["O", "4e", 0.4164, 0.2056, 0.5677], ["O", "4e", 0.4283, 0.6331, 0.6186], ["O", "4e", 0.4746, 0.1037, 0.3025]], "relaxed_in": "r²SCAN", "starting_structure": "a measured one from the Crystallography Open Database"}, "ground_state": {"method": "r²SCAN", "program": "our DFT code", "energy_above_hull_meV_per_atom": 0, "magnetic_order": "none"}, "notes_on_the_results": {"notes": ["Charges from +3 to −1 were calculated, in a supercell of 104 atoms whose images lie 12.4 Å apart. There, at one mean-value k-point, away from Γ, VASP relaxed 34 defect structures with PBEsol, and then, with r²SCAN, the best at each charge that the defect held. A relaxation stops, often at its first step in the second functional, once it is predicted to gain under 4 meV more in the first or 8 meV in the second, and that gain is counted. One that runs out of steps may have up to 50 meV left. The size correction (after Kumagai and Oba) uses a static permittivity of 7.1 to 7.6 by axis. Of two sites it is on the one that is lowest at a charge of +3, by 0.18 eV in PBEsol. Its other charges were started only there, and on another site its levels may differ.", "Aligned by the mean electrostatic potential, HSE06's valence-band top lies 0.89 eV below r²SCAN's, and its conduction-band bottom 0.43 eV above r²SCAN's, whose gap is 3.75 eV with the supercell's settings. Unless it is said below, a deep level stays put while those edges move, so its depth changes by that edge's shift.", "The level (+1/−1) takes more than one electron at once (negative U), and there the charge 0 lies 0.86 eV higher.", "At a charge of +2, with three unpaired electrons and 94% of the atoms' spin on one Mn, it has 5 O at 1.79 to 2.04 Å, where Zn had 4 O at 1.92 to 1.98 Å, and lies 0.3 Å off the site, and one O atom has moved 0.9 Å towards the defect's site. At a charge of +1, with four unpaired electrons and 95% of the atoms' spin on one Mn, it has 5 O at 1.90 to 2.06 Å, where Zn had 4 O at 1.92 to 1.98 Å, and lies 0.4 Å off the site, and one O atom has moved 0.9 Å towards the defect's site. At a charge of −1, with four unpaired electrons and 95% of the atoms' spin on one Mn, it has 5 O at 1.88 to 2.12 Å, where Zn had 4 O at 1.92 to 1.98 Å, and lies 0.5 Å off the site, and one O atom has moved 1.9 Å off its site.", "At a charge of +2 the defect can capture an electron from the conduction-band bottom, which frees 4.01 eV. The atoms then move, by 2.9 amu^½ Å in mass-weighted distance, and give 1.27 eV to phonons, so the emission peaks at 2.74 eV. Of that relaxation, 0.36 eV is the correction for the cell's size, mostly for the ions' polarisation beyond it. The motion and its forces are only those within the cell. By the forces that set off that motion, the phonons' mean energy is 81 meV, and so the Huang–Rhys factor is 16. That makes the band 0.76 eV wide at half its height in the cold, and 0.79 eV at 300 K. The two states' parabolas cross 1.5 eV up, which is the classical barrier to capture without light. Any error in HSE06's gap passes into these energies. Stiff modes rule the phonons' mean energy, so the Huang–Rhys factor is a lower bound. This isn't the light of a transition within Mn's own d or f shells, which wasn't calculated. The electron is taken from its band's edge, though by this method it first traps itself in this crystal, by 0.45 eV, which would lower the zero-phonon line by as much. In our tests in GaN, this method's emission peaks were 0.15 to 0.9 eV too low.", "At a charge of +3 at least one starting structure didn't settle, or rearranged the whole cell, and is left out. Where Mn has a partly filled d or f shell, its levels are less sure, since r²SCAN misplaces such a shell. At a charge of +3 a state with four unpaired electrons lay lowest in PBEsol, but had some of its charge in a band. So the one that was kept, with two unpaired electrons, may be an excited state, and that charge more stable than it seems.", "O₂ is taken as no richer than at 1000 K and 1 bar, and all else is at 0 K. Elemental Mn is taken as antiferromagnetic, body-centred cubic δ-Mn. That came out below α-Mn, the real form at room temperature, in the collinear magnetic orders that we calculated. With the Fermi level less than 2.09 eV above the valence-band top, or less than 0.34 eV below the conduction-band bottom, its energy is below zero, so it would form until it had pushed the Fermi level back.", "The size correction reaches 2.2 eV, so the energy at a charge of +3 is less sure. Only the nearest neighbours are listed, so longer bonds may be left out. HSE06 often makes so wide a gap too narrow, by a few tenths of an eV or, in the widest, by over 2 eV, so levels may lie further from one edge or both than is given, and one just inside the true gap may be missed. The edges' error also passes into the formation energies of charged states, and of those with a shallow or localised carrier."]}, "run_times": {"this_property": ["Our DFT code, r²SCAN single point (52 atoms, 16 k-points): 14 s on 16 vCPUs (AMD EPYC).", "Our DFT code, HSE06 single point (52 atoms, 8 k-points): 3.6 min on 32 vCPUs (AMD EPYC).", "Our DFT code, r²SCAN single point with band energies (52 atoms, 36 k-points, bands at 4 k-points): 24 s on 16 vCPUs (AMD EPYC).", "Our DFT code, r²SCAN DFPT Γ-point phonons, permittivity and Born charges with their ground state (52 atoms, 16 k-points, further k-points of its own for the field's response): 5.8 min on 16 vCPUs (AMD EPYC).", "pydefect, finite-size charge corrections, 35 runs: 2 to 3 s each on 4 vCPUs, summing to 83 s.", "Its runs, timed or not, include those on the perfect crystal, and any on an element, but not those behind its hull of competing phases."]}}